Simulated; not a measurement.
{"material": "amorphous SiO₂/largely crystalline HfO₂ with an oxide layer of 50% Be and 50% La, at 3.6×10¹⁴ cations/cm²", "family": "thinner and thicker dipole layers between amorphous silica and largely crystalline hafnia", "design": {"dopant": "La", "codopant": "Be", "share": 50, "cations": 4}, "added_cations_1e14_per_cm2": {"Be": 1.81, "La": 1.81}, "method": "Learned potentials made this structure. NEP89 quenched the two films, and PET-MAD relaxed them, and then, with every mass set to 25 u, melted the middle of the stack at 5000 K, held it at 3200 K for 4.5 ps, cooled it to 1400 K in 9 ps and then to 100 K, and relaxed it. r²SCAN at 500 eV (PAW, Γ point, dipole correction) then relaxed it for up to 12 steps, towards 0.12 eV/Å. Atoms tagged 0 stayed where the potentials put them, and those tagged 2 moved as one body. The undoped stacks' and crystalline oxides' values were calculated beforehand in the DFT code, with the same PAW files. A threshold shift is the vacuum step of a blank, which is the same stack with a layer of HfO₂, less this stack's. The blank's layer has as many cations as this one. What HSE06 adds to the blank is taken from a blank with eight. No cell was tested for whether bonds still join the silica to the hafnia.", "check_against_measurements": "At this dose the method failed its check. With La, Al and Y, mean shifts from the blank were 0.165 V off, where predicting no shift gives 0.166, though the three came out in the measured order. From the stack with no layer, which wasn't the check's zero, they were 0.05 V off. The measured values were interpolated or scaled from other doses, and the other elements and quantities are unchecked at this one. No measured shift was compared for Be. Measured with La alone, in other stacks: −55 mV for each 10¹⁴/cm² (Suarez-Segovia et al., IEEE Electron Device Letters), and −0.35 V from a cap of unknown dose (Sato et al., VLSI Symposium 2008).", "limits": "There is no silicon channel, gate metal or fixed charge, and the layer was put at the interface by hand. The potentials have no explicit long-range electrostatics. PET-MAD's energies favour large dipoles more than r²SCAN's do, so it probably exaggerates differences between layers. The slab's free faces can set its gap. The melt's height is fixed by an assumed volume for each oxide, which the added thickness mostly repeats.", "note": "This is one small glass. Its step scatters from glass to glass by 0.6 to 1.2 V, depending on the layer, so only the mean of many is a prediction. A state's shares are as the DFT code divides it among the atoms, and another division would give other shares.", "zero_of_the_shifts": "The blank only adds HfO₂ to HfO₂, which should shift nothing, yet its vacuum step lies 0.21 ± 0.05 V from that of the stack with no layer, for an unknown cause. So the zero of these shifts is unsure by about that much, and those from the blank were mostly more negative than the measured ones.", "threshold_shift_of_all_cells_V": {"mean": -0.301, "standard_error": 0.077, "cells": 127, "mean_from_the_stack_with_no_layer": -0.089}, "r2SCAN": {"vacuum_step_hafnia_less_silica_eV": -1.156, "slab_gap_eV": 4.574, "highest_filled_state_shares": {"O": 0.95, "Si": 0.0, "Hf": 0.05, "Be": 0.0, "La": 0.0}, "lowest_empty_state_shares": {"O": 0.41, "Si": 0.0, "Hf": 0.58, "Be": 0.0, "La": 0.01}, "threshold_shift_V": 0.471, "largest_force_left_eV_per_angstrom": 0.066, "dopants": {"Be": {"effective_coordination_number": 2.92, "oxygen_bond_angstrom": 1.554, "share_of_its_oxygens_on_Si": 0.4, "share_of_its_oxygens_on_Hf": 0.6}, "La": {"effective_coordination_number": 5.04, "oxygen_bond_angstrom": 2.428, "share_of_its_oxygens_on_Si": 0.54, "share_of_its_oxygens_on_Hf": 0.69}}, "Si_O_Si_bridges": 42, "oxygens_on_one_Si": 11, "O_O_bonds": 0}, "structure_from_the_learned_potentials": {"cell_angstrom": [10.5, 10.5, 28.0], "elements": "O O O Si O Si Si Si O O O O O O Si O Si Si O O O O O O Si O Si O O Si Si Si O Si O O O Si Si O O O O O O O O Si O O O Si O Si O O O O O O Si O Si O Si O Si O Si O Si O O O O O O O Hf O O O O O O Hf Hf Hf O Hf O Hf O O Hf O O O O O O O O O O Hf O O Hf O O O O Hf O Hf Hf O O O O Hf O Hf O O Hf O O O Hf Hf O O Hf Hf Hf Hf O Hf Hf O O Hf Be Be O O O O O La La", "tags": "101000111111111001111000110001010101111100111011101011100000001001110000112112112122122211111222121211211222112211112222212112211111212222212221111111111", "positions_angstrom": [[5.269, 5.182, 10.135], [4.009, 0.845, 6.057], [2.794, 5.776, 14.833], [4.506, 9.771, 6.172], [3.148, 3.468, 6.525], [2.521, 4.906, 7.121], [3.647, 4.964, 10.06], [9.12, 2.98, 9.551], [5.312, 10.27, 12.587], [9.982, 4.549, 12.168], [7.678, 0.543, 11.954], [8.925, 6.151, 15.821], [2.801, 6.006, 10.938], [3.855, 8.412, 11.201], [6.769, 3.518, 14.098], [4.399, 2.02, 8.417], [7.486, 9.611, 6.364], [4.067, 2.018, 10.098], [2.894, 0.636, 13.615], [2.958, 1.058, 10.894], [6.588, 8.056, 11.744], [7.993, 0.663, 6.222], [10.472, 0.589, 6.607], [8.596, 8.468, 5.949], [5.309, 9.059, 11.494], [8.313, 6.297, 11.307], [9.773, 7.464, 6.505], [3.448, 8.718, 5.461], [9.188, 4.302, 8.635], [2.091, 1.038, 12.312], [3.411, 1.947, 7.12], [8.421, 4.743, 11.728], [0.634, 7.739, 5.616], [10.475, 2.99, 12.077], [2.069, 1.305, 7.778], [0.702, 0.21, 12.185], [2.227, 7.575, 12.983], [8.236, 7.916, 11.569], [2.475, 7.552, 11.368], [5.473, 1.863, 10.911], [2.666, 6.396, 6.413], [0.243, 10.16, 9.002], [9.091, 8.594, 10.364], [3.371, 3.451, 10.467], [1.508, 2.701, 12.702], [9.349, 5.873, 6.432], [5.728, 9.793, 10.098], [3.273, 7.251, 14.235], [1.219, 8.037, 10.407], [8.902, 1.745, 8.501], [5.672, 4.484, 14.792], [9.834, 4.478, 7.146], [6.589, 5.239, 7.633], [6.199, 1.114, 12.171], [10.433, 2.631, 10.473], [1.863, 9.152, 7.301], [10.144, 7.732, 8.082], [6.03, 9.548, 5.591], [9.42, 3.087, 6.341], [0.948, 4.583, 7.295], [9.185, 1.55, 6.9], [3.348, 5.159, 8.478], [5.907, 5.873, 8.821], [7.209, 9.273, 7.926], [2.166, 7.961, 6.187], [6.157, 2.149, 13.467], [10.463, 8.602, 9.459], [8.033, 3.563, 10.664], [1.078, 0.036, 7.662], [4.611, 9.432, 7.77], [5.838, 8.989, 8.724], [5.655, 7.423, 9.113], [9.267, 0.258, 14.957], [5.441, 9.622, 16.792], [1.569, 4.316, 22.487], [0.42, 9.365, 16.847], [2.977, 8.079, 18.388], [4.008, 0.807, 22.536], [9.353, 0.132, 13.017], [5.633, 4.349, 18.931], [1.604, 2.57, 20.53], [5.197, 2.639, 16.749], [1.568, 0.816, 22.483], [6.821, 7.811, 22.487], [8.563, 6.797, 18.493], [5.446, 4.31, 21.013], [0.197, 4.313, 21.011], [8.114, 6.059, 22.111], [2.972, 2.991, 15.061], [6.513, 2.606, 18.281], [8.4, 9.162, 17.28], [1.964, 5.903, 18.397], [8.024, 3.281, 15.083], [4.011, 4.309, 22.537], [5.445, 0.808, 21.014], [9.258, 0.812, 22.539], [2.516, 0.794, 17.609], [1.606, 9.561, 20.529], [3.76, 5.919, 17.356], [9.261, 4.311, 22.537], [3.255, 8.337, 15.473], [10.34, 2.429, 16.923], [9.577, 2.564, 20.721], [2.65, 3.843, 17.673], [4.819, 7.192, 13.783], [8.112, 9.559, 22.112], [9.582, 9.564, 20.723], [4.329, 2.559, 20.724], [6.732, 9.762, 18.318], [0.524, 4.376, 18.896], [6.856, 6.062, 20.528], [9.58, 6.062, 20.718], [0.503, 7.712, 18.866], [4.066, 4.229, 16.152], [5.8, 7.86, 18.829], [9.341, 4.168, 16.192], [8.111, 2.561, 22.114], [4.33, 9.558, 20.721], [6.857, 9.556, 20.53], [6.82, 4.313, 22.484], [1.57, 7.81, 22.481], [1.324, 2.524, 18.336], [1.606, 6.058, 20.525], [9.752, 7.558, 17.196], [0.605, 4.247, 14.942], [4.331, 6.059, 20.721], [0.194, 0.815, 21.014], [7.839, 1.089, 17.775], [5.6, 0.847, 18.945], [7.897, 4.142, 17.702], [1.657, 9.599, 18.407], [9.539, 0.434, 16.876], [9.262, 7.809, 22.534], [8.78, 8.492, 12.975], [0.197, 7.81, 21.009], [5.449, 7.808, 21.014], [2.861, 6.058, 22.109], [2.86, 2.56, 22.112], [4.01, 7.808, 22.538], [6.865, 5.935, 18.347], [2.862, 9.558, 22.111], [6.854, 2.559, 20.531], [6.817, 0.81, 22.484], [4.469, 7.823, 17.076], [1.695, 3.316, 14.288], [1.37, 5.502, 15.402], [6.14, 6.658, 16.559], [0.894, 6.205, 16.721], [9.485, 2.149, 12.976], [7.361, 4.6, 12.967], [0.259, 0.694, 18.88], [3.889, 0.742, 15.616], [6.916, 6.752, 14.387]]}, "structure_after_r2SCAN": {"cell_angstrom": [10.5, 10.5, 28.0], "elements": "O O O Si O Si Si Si O O O O O O Si O Si Si O O O O O O Si O Si O O Si Si Si O Si O O O Si Si O O O O O O O O Si O O O Si O Si O O O O O O Si O Si O Si O Si O Si O Si O O O O O O O Hf O O O O O O Hf Hf Hf O Hf O Hf O O Hf O O O O O O O O O O Hf O O Hf O O O O Hf O Hf Hf O O O O Hf O Hf O O Hf O O O Hf Hf O O Hf Hf Hf Hf O Hf Hf O O Hf Be Be O O O O O La La", "tags": "101000111111111001111000110001010101111100111011101011100000001001110000112112112122122211111222121211211222112211112222212112211111212222212221111111111", "positions_angstrom": [[5.249, 5.186, 10.163], [4.009, 0.845, 6.057], [2.695, 5.624, 14.557], [4.506, 9.771, 6.172], [3.148, 3.468, 6.525], [2.521, 4.906, 7.121], [3.634, 4.939, 10.056], [9.119, 2.97, 9.519], [5.299, 10.173, 12.568], [9.961, 4.472, 12.103], [7.625, 0.434, 11.761], [8.783, 5.941, 15.572], [2.755, 5.97, 10.904], [3.789, 8.379, 11.127], [6.748, 3.39, 13.991], [4.399, 2.02, 8.417], [7.486, 9.611, 6.364], [4.031, 1.991, 10.06], [2.805, 0.418, 13.393], [2.904, 0.988, 10.725], [6.54, 7.959, 11.667], [7.993, 0.663, 6.222], [10.472, 0.589, 6.607], [8.596, 8.468, 5.949], [5.254, 8.97, 11.465], [8.264, 6.211, 11.209], [9.773, 7.464, 6.505], [3.448, 8.718, 5.461], [9.188, 4.302, 8.635], [2.017, 0.895, 12.116], [3.411, 1.947, 7.12], [8.405, 4.665, 11.664], [0.634, 7.739, 5.616], [10.451, 2.91, 11.983], [2.069, 1.305, 7.778], [0.638, 0.076, 11.929], [2.074, 7.552, 12.874], [8.189, 7.825, 11.485], [2.413, 7.516, 11.29], [5.415, 1.807, 10.878], [2.666, 6.396, 6.413], [0.243, 10.16, 9.002], [9.048, 8.569, 10.318], [3.358, 3.425, 10.457], [1.473, 2.539, 12.565], [9.349, 5.873, 6.432], [5.693, 9.764, 10.101], [3.141, 7.139, 14.067], [1.184, 7.999, 10.325], [8.902, 1.745, 8.501], [5.602, 4.335, 14.621], [9.834, 4.478, 7.146], [6.641, 5.229, 7.702], [6.168, 1.008, 12.075], [10.463, 2.625, 10.374], [1.863, 9.152, 7.301], [10.144, 7.732, 8.082], [6.03, 9.548, 5.591], [9.42, 3.087, 6.341], [0.948, 4.583, 7.295], [9.185, 1.55, 6.9], [3.348, 5.159, 8.478], [5.932, 5.869, 8.871], [7.209, 9.273, 7.926], [2.166, 7.961, 6.187], [6.155, 2.017, 13.371], [10.437, 8.607, 9.44], [8.008, 3.484, 10.615], [1.078, 0.036, 7.662], [4.611, 9.432, 7.77], [5.838, 8.989, 8.724], [5.655, 7.423, 9.113], [9.162, 0.116, 14.684], [5.37, 9.357, 16.475], [1.38, 4.065, 22.137], [0.29, 9.14, 16.519], [2.858, 7.861, 18.168], [3.819, 0.556, 22.187], [9.302, 0.009, 12.775], [5.465, 4.107, 18.56], [1.415, 2.318, 20.18], [5.14, 2.379, 16.445], [1.379, 0.565, 22.133], [6.632, 7.56, 22.138], [8.386, 6.722, 18.212], [5.256, 4.059, 20.664], [0.008, 4.062, 20.662], [7.925, 5.808, 21.762], [2.918, 2.782, 14.878], [6.424, 2.362, 17.992], [8.26, 8.964, 16.877], [1.803, 5.665, 18.086], [7.99, 3.112, 14.97], [3.822, 4.058, 22.188], [5.256, 0.557, 20.665], [9.069, 0.561, 22.189], [2.4, 0.558, 17.318], [1.417, 9.31, 20.179], [3.585, 5.721, 17.065], [9.072, 4.06, 22.187], [3.095, 8.195, 15.318], [10.273, 2.172, 16.6], [9.388, 2.313, 20.372], [2.563, 3.627, 17.479], [4.679, 7.142, 13.58], [7.923, 9.308, 21.763], [9.393, 9.313, 20.374], [4.14, 2.308, 20.374], [6.638, 9.53, 18.001], [0.309, 4.126, 18.499], [6.666, 5.811, 20.178], [9.391, 5.81, 20.368], [0.364, 7.481, 18.53], [4.009, 4.004, 15.965], [5.651, 7.631, 18.535], [9.336, 3.995, 16.057], [7.922, 2.31, 21.764], [4.141, 9.307, 20.371], [6.668, 9.304, 20.18], [6.631, 4.062, 22.134], [1.381, 7.559, 22.131], [1.23, 2.262, 18.014], [1.417, 5.807, 20.175], [9.609, 7.374, 16.879], [0.549, 4.03, 14.721], [4.142, 5.808, 20.371], [0.005, 0.564, 20.664], [7.755, 0.852, 17.545], [5.466, 0.6, 18.596], [7.836, 3.933, 17.524], [1.53, 9.353, 18.076], [9.43, 0.223, 16.591], [9.073, 7.558, 22.184], [8.734, 8.367, 12.892], [0.008, 7.559, 20.659], [5.26, 7.557, 20.664], [2.672, 5.807, 21.76], [2.671, 2.31, 21.763], [3.821, 7.557, 22.188], [6.779, 5.691, 18.051], [2.673, 9.306, 21.762], [6.665, 2.308, 20.181], [6.628, 0.559, 22.134], [4.342, 7.596, 16.864], [1.649, 3.107, 14.119], [1.281, 5.32, 15.103], [5.981, 6.406, 16.314], [0.753, 5.991, 16.411], [9.436, 2.027, 12.802], [7.344, 4.498, 12.886], [0.12, 0.443, 18.547], [3.872, 0.503, 15.353], [6.794, 6.641, 14.191]]}, "run_times": ["melt and quench of 2 cells with the learned potential PET-MAD, 64 runs (153 atoms): 1,815 to 4,744 s each on 4 vCPUs (AMD EPYC, Intel Xeon).", "r²SCAN relaxation, 127 runs (153 atoms): 96 to 649 s each on 16 vCPUs (AMD EPYC, Intel Xeon).", "HSE06 single point, 4 runs (153 atoms): 370 to 755 s each on 16 vCPUs (AMD EPYC, Intel Xeon)."]}